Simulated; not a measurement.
{"formula": "LaCo", "space_group": "R-3m", "property": "orbital make-up of the electronic states", "method": {"name": "r²SCAN+rVV10, with Löwdin's projections of the states", "program": "our DFT code", "known_error": "In our tests on 61 crystals, our DFT code and VASP agreed within 0.05 eV on a centre and 1 point on a share nine times in ten, but another choice of orbitals often changes a share by 10 to 60% of itself, and typically moves a centre by 0.1 eV, or by 0.3 for an early metal's d and 0.7 for a metal's p."}, "notes": ["Our DFT code projects the states on free atoms' orbitals, made orthogonal by Löwdin's method, and our own script averages over energy, so counts and shares are approximate.", "A shell's centre is the mean energy of the middle 80% of its filled states, over all its element's atoms, and its marks are the means around their 10% and 90% points. Its count includes its share of the bonds, so a formally empty shell has one too.", "Energies are from the Fermi level, and states are counted down to −12 eV, or −17 for La 5d. A shell may have gaps between its marks, so its centre is a mean and needn't be a level. Weight in a distant band can pull a mark far out, and the centre too.", "Densities of states are of both spins, and are converged to about 5%, except beside narrow peaks and in dips. Those at the Fermi level are averaged over about 0.1 eV, so beside a steep edge they take in its tail.", "The rest of the states lies in shells that aren't named, such as most elements' outer s, or in no orbital, as between the atoms. Most metals' empty p shells aren't projected on, so their neighbours' counts and shares take in part of that weight.", "The d shell of La is wide enough to take in part of the neighbours' states, so its weight in the filled states and at the Fermi level can be too high.", "The f shell of La is empty in the free atom, so its count is mixed in from other states, and its weight in the filled states and at the Fermi level depends much on the projection.", "The remaining notes are on the crystal's structure and ground state.", "r²SCAN puts the magnetic metals Cr, Fe and Co too low in energy beside many of their compounds, so one that has been made can seem unstable, most of all where that element is among its competing phases.", "r²SCAN+rVV10 can give a metal moments that are too large, or that the real one lacks, and can choose the wrong order."], "caution": "The crystal's structure or ground state is in some doubt; see the notes after the results.", "structure": {"cell": {"a": 4.009, "c": 21.716}, "sites": [["La", "6c", 0, 0, 0.092], ["Co", "6c", 0, 0, 0.3332]], "relaxed_in": "r²SCAN+rVV10", "starting_structure": "a calculated one from the Open Quantum Materials Database"}, "values": {"filled_shells": {"La 5d": {"electrons_per_atom": 2.3, "centre_eV": -1.65, "lower_mark_eV": -3.8, "upper_mark_eV": -0.3}, "La 4f": {"electrons_per_atom": 0.1, "centre_eV": -1.47, "lower_mark_eV": -3.4, "upper_mark_eV": -0.2}, "Co 3d": {"electrons_per_atom": 7.7, "centre_eV": -2.51, "lower_mark_eV": -3.9, "upper_mark_eV": -1.1}}, "states_at_the_fermi_level_per_eV_per_atom": 0.73, "mean_states_per_eV_per_atom_in_ranges_from_the_fermi_level": {"−1.5 to 0 eV": 1.01, "−0.3 to 0 eV": 0.72, "0 to 0.3 eV": 0.78, "0 to 1.5 eV": 1.44}, "shares_at_the_fermi_level_percent": {"La 5d": 58, "Co 3d": 24, "La 4f": 6, "the rest": 13}, "states_at_the_fermi_level_per_eV_per_atom_of_its_element": {"La 5d": 0.84, "La 4f": 0.081, "Co 3d": 0.35}}, "ground_state": {"method": "r²SCAN+rVV10", "program": "our DFT code", "energy_above_hull_meV_per_atom": 54, "magnetic_order": "ferromagnetic"}, "notes_on_the_results": {"notes": ["Within 1.5 eV of the Fermi level the density of states, per eV and atom and averaged over about 0.1 eV, is highest (2.33) at +1.35 eV. Within 1.5 eV of the Fermi level it is lowest (0.67) at −0.25 eV.", "The remaining notes are on the crystal's structure and ground state.", "The crystal's strongest bonds, judged by their lengths, formed layers before its relaxation, and now form a three-dimensional network.", "The crystal lies 54 meV per atom above another structure of this formula, one from our own calculations in space group P6_3/mmc."]}, "run_times": {"this_property": ["Our DFT code, r²SCAN+rVV10 single point with density of states (4 atoms, 10×10×10 k-mesh, 19×19×19 k-mesh for the density of states, spin-polarised): 44 s on 16 vCPUs (AMD EPYC)."]}}